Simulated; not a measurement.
{"formula": "Mg2MnTaO6", "space_group": "P2_1/m", "property": "effective masses", "method": {"name": "r²SCAN+U without spin–orbit coupling or phonons, as the bare bands' conductivity masses, averaged over each edge's carriers at 300 K", "program": "The DFT code and BoltzTraP2 26.3.1"}, "notes": ["A carrier's mass is the harmonic mean over directions.", "The distance to the next band is the least at one k-point, among the states within 0.1 eV of the edge.", "The moments are held in their order, which a real crystal may have lost at 300 K. Another order, even of nearly the same energy, can halve or double a heavy mass.", "Values are capped at 50 mₑ. A heavier mass is only rough, and the interpolation's noise can make it far too light.", "These masses can depend strongly on the U, and with the same U two codes differed by a quarter in one of our tests. Real carriers in such a crystal may hop as small polarons, which are left out.", "The remaining notes are on the crystal's structure and ground state.", "In our tests on oxides, the gap in r²SCAN with a U missed measured ones by 0.5 eV on average, and was about as often too wide as too narrow.", "r²SCAN+U can choose the wrong magnetic order, or give one to a crystal that really has none."], "caution": "Some of these results are doubtful; see the notes after them.", "values": {"electron_mass_mₑ": 2.0, "electron_masses_by_direction_mₑ": {"along b": 0.88, "at 19° from the normal to the bc plane": 3.3, "at 19° from c": 12}, "electron_density_of_states_mass_mₑ": 2.6, "effective_density_of_conduction_states_at_300_K_per_cm3": 1.1e+20, "distance_to_the_next_conduction_band_of_its_spin_eV": 0.98, "hole_mass_mₑ": 4.5, "hole_masses_by_direction_mₑ": {"along b": 2.9, "along a": 3.2, "normal to the ab plane": "over 50"}, "hole_density_of_states_mass_mₑ": 4.4, "effective_density_of_valence_states_at_300_K_per_cm3": 2.3e+20, "distance_to_the_next_valence_band_of_its_spin_eV": 0.22}, "structure": {"cell": {"a": 5.17, "b": 7.435, "c": 5.439, "beta": 94.69}, "sites": [["Mg", "2e", 0.0004, 0.25, 0.5641], ["Mg", "2e", 0.5192, 0.25, 0.0519], ["Mn", "2a", 0, 0, 0], ["Ta", "2d", 0.5, 0, 0.5], ["O", "2e", 0.1286, 0.25, 0.9337], ["O", "2e", 0.362, 0.25, 0.4446], ["O", "4f", 0.1967, 0.5707, 0.666], ["O", "4f", 0.3229, 0.564, 0.176]], "relaxed_in": "r²SCAN+U (U = 1.7 eV on Mn)", "starting_structure": "a calculated one from the Alexandria database"}, "ground_state": {"method": "r²SCAN+U", "program": "dft", "energy_above_hull_meV_per_atom": 103, "magnetic_order": "antiferromagnetic"}, "notes_on_the_results": {"notes": ["Holes: 2.94 mₑ along b, 3.18 along a and 58 normal to the ab plane, with a harmonic mean of 4.47. Their density-of-states mass, with all bands and valleys, is 4.41 mₑ. At the edge's own wavevector, the next band of its spin lies 0.40 eV lower. Among the states within 0.1 eV of the edge, that vertical distance falls to about 0.22 eV.", "The gap of these bands, 0.97 eV, is well under HSE06's, 2.35, but HSE06 can overstate the gaps of such compounds, so either may be the nearer.", "The magnetic cell is twice as large as the crystal's primitive cell. That folds the bands, so the next band can be the same one, brought from another wavevector."], "on_the_method": {"known_error": "We have no test on magnets or on bands as narrow as its holes', whose masses depend strongly on the functional and the U, and whose real carriers often hop as small polarons."}}, "run_times": {"this_property": ["r²SCAN+U single point with band energies, 5 runs (40 atoms, 96 k-points, spin-polarised): from 59 s (bands at 44 k-points) to 6.9 min (bands at 320 k-points) on 16 vCPUs, summing to 19 min.", "BoltzTraP2, band interpolation and Boltzmann transport (40 atoms, 6 bands, 540 irreducible k-points): 4 s on 4 vCPUs (AMD EPYC).", "Together these used 5.0 vCPU-hours."]}}